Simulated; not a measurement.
{"formula": "RbTiO(PO4)", "space_group": "Pna2_1", "property": "point defect", "of": {"defect": "C on O's site", "site": ["O", "4a", 0.1141, 0.8136, 0.5301]}, "method": {"name": "HSE06 supercell at one k-point, with the atoms held where r²SCAN left them after a search in PBEsol, and corrected for its size", "program": "VASP 6.6.1, with our DFT code for the band gap and the permittivities, and pydefect 0.10.1 for the correction"}, "notes": ["In such a compound of Ti, HSE06's gap may be too wide as well as too narrow, and the levels' depths err with it.", "The remaining notes are on the crystal's structure and ground state.", "In a wide-gap oxide of Ti, V, Nb, Ta, Mo or W, the gap in r²SCAN is typically 0 to 15% below the measured edge of absorption, by our tests."], "caution": "Some of these results are doubtful; see the notes after them.", "structure": {"cell": {"a": 12.981, "b": 6.525, "c": 10.551}, "sites": [["Rb", "4a", 0.1064, 0.1912, 0], ["Rb", "4a", 0.1165, 0.7828, 0.2487], ["Ti", "4a", 0.1287, 0.4986, 0.5675], ["Ti", "4a", 0.2466, 0.7622, 0.817], ["P", "4a", 0.0004, 0.3351, 0.3123], ["P", "4a", 0.1799, 0.0029, 0.5602], ["O", "4a", 0.0138, 0.4804, 0.4244], ["O", "4a", 0.0139, 0.5388, 0.6894], ["O", "4a", 0.095, 0.8035, 0.8337], ["O", "4a", 0.0978, 0.203, 0.292], ["O", "4a", 0.1133, 0.1922, 0.5887], ["O", "4a", 0.1141, 0.8136, 0.5301], ["O", "4a", 0.2208, 0.4589, 0.4306], ["O", "4a", 0.2227, 0.5511, 0.6837], ["O", "4a", 0.249, 0.4596, 0.1742], ["O", "4a", 0.2488, 0.5438, 0.9449]], "relaxed_in": "r²SCAN", "starting_structure": "a measured one from the Crystallography Open Database"}, "values": {"host_band_gap_eV": 4.79, "stable_charges": null, "transition_levels": [{"charges": "+4/+1", "above_valence_band_eV": null, "below_conduction_band_eV": null}, {"charges": "+1/-1", "above_valence_band_eV": null, "below_conduction_band_eV": null}, {"charges": "-1/-2", "above_valence_band_eV": null, "below_conduction_band_eV": null}]}, "ground_state": {"method": "r²SCAN", "program": "our DFT code", "energy_above_hull_meV_per_atom": 0, "magnetic_order": "none"}, "notes_on_the_results": {"notes": ["Charges from +4 to −2 were calculated, in a supercell of 128 atoms whose images lie 12.4 Å apart. There, at one mean-value k-point, away from Γ, VASP relaxed 24 defect structures with PBEsol, and then, with r²SCAN, the best at each charge that the defect held. A relaxation stops, often at its first step in the second functional, once it is predicted to gain under 4 meV more in the first or 8 meV in the second, and that gain is counted. One that runs out of steps may have up to 50 meV left. The size correction (after Kumagai and Oba) uses a static permittivity of 13 to 28 by axis. Of three sites it is on the one that is lowest at a charge of −2, by 0.23 and 0.54 eV in PBEsol. Its other charges were started only there, and on another site its levels may differ. Of the ten sites that O has, only three were calculated.", "VASP then ran HSE06 on seven of the defect's structures and on the perfect cell, with the atoms held. Those are the states that were stable in r²SCAN or might become so, and the hybrid hasn't tested any other charge. The valence-band top is the perfect cell's highest level, moved by r²SCAN's step from its k-point to the true top, and the gap of 4.8 eV is HSE06's by our DFT code.", "The study in r²SCAN has these doubts. At a charge of −1, but for the move of the conduction-band bottom to HSE06's, electrons are bound hardly more deeply than in the perfect crystal, if at all, and may lie on the host. So that charge isn't counted. The closed shell at a charge of 0 came out unstable beside a stable open one, from whose structure it wasn't started. So a lower form or spin of it may have been missed, and its energy and levels aren't settled. That charge may be the lowest in mid-gap, so the energy there isn't settled. Whether a charge more negative than 0 is stable isn't known, since that turns on an energy that this method can't give. The hybrid ran only on its structures, so a level beside a charge of 0 and −1 isn't settled here either.", "As the Fermi level rises through the gap, the defect's charge seems to go from +4 to +1, then −1, then −2. (+4/+1) isn't settled: at a charge of +3, its electron might trap itself in so polar a crystal, and no distortion that would trap it was calculated. Whatever that state's energy, the charges +4 and +2 cross 3.06 eV above the valence-band top and 1.73 eV below the conduction-band bottom. The charge of +1 may not be stable at all, since the state at a charge of +3 may lie lower. (+1/−1) isn't settled, and came out 3.74 eV above the valence-band top and 1.05 eV below the conduction-band bottom. It takes more than one electron at once (negative U), and there the charge 0 lies 1.01 eV higher. (−1/−2) isn't settled, and came out 3.95 eV above the valence-band top and 0.84 eV below the conduction-band bottom.", "Counting from the valence-band top, the study from r²SCAN's energies, in the same gap, has (+4/+1) at 2.89 eV; (+1/−1) at 3.61 eV; (−1/−2) at 3.96 eV. Not all of that study's levels are settled.", "At a charge of −2, it has 1 P at 1.63 Å and 1 Ti at 1.85 Å, where O had 1 P at 1.54 Å and 1 Ti at 2.10 Å. At a charge of −1, with one unpaired electron and 68% of the atoms' spin on one C, it has 1 P at 1.68 Å and 1 Ti at 1.97 Å, where O had 1 P at 1.54 Å and 1 Ti at 2.10 Å. At a charge of +1, with one unpaired electron and 58% of the atoms' spin on one C, it has 1 O at 1.38 Å and 1 Ti at 2.03 Å, where O had 1 P at 1.54 Å and 1 Ti at 2.10 Å (of which 1 P is now 1.77 Å away), and lies 0.7 Å off the site, and one O atom has moved 0.8 Å towards the defect's site. At a charge of +4, it has 2 O at 1.23 to 1.30 Å, where O had 1 P at 1.54 Å and 1 Ti at 2.10 Å (of which 1 Ti is now 3.00 Å away and 1 P is now 1.81 Å away), and lies 1.0 Å off the site, and 3 O atoms have moved 1.4 to 1.7 Å off their sites.", "At a charge of +4, HSE06 leaves a force of 1.0 eV/Å, net of any in the perfect cell, on an atom, so that state might gain up to some tenths of an eV by relaxing.", "These further numbers aren't settled. By HSE06's own states, at +4, +3, +2, +1, 0, −1 and −2, (+4/+1) lies 1.75 eV below the conduction-band bottom, and (+4/+3) lies 0.25 eV inside the conduction band.", "No charge more positive than +4 was calculated, though it may reach one, so a level may be missing. Only the nearest neighbours are listed, so longer bonds may be left out."], "on_the_method": {"known_error": "Only two deep acceptors' levels were checked, which were 0.06 and 0.13 eV deeper than measured."}}, "run_times": {"this_property": ["Our DFT code, r²SCAN single point (64 atoms, 12 k-points): 22 s on 4 vCPUs (AMD EPYC).", "Our DFT code, HSE06 single point (64 atoms, 8 k-points): 4.4 min on 32 vCPUs (Intel Xeon).", "Our DFT code, r²SCAN single point with band energies (64 atoms, 45 k-points, bands at 4 k-points): 23 s on 16 vCPUs (AMD EPYC).", "Our DFT code, r²SCAN DFPT Γ-point phonons, permittivity and Born charges with their ground state (64 atoms, 12 k-points, further k-points of its own for the field's response): 13 min on 16 vCPUs (Intel Xeon).", "pydefect, finite-size charge corrections, 33 runs: 2 to 4 s each on 4 vCPUs, summing to 76 s.", "Its runs, timed or not, include those on the perfect crystal, and the semilocal search for the defect's structures."]}}